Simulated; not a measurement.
{"formula": "RbScSiO4", "space_group": "P2_1/m", "property": "band gap", "method": {"name": "HSE06, without phonons or spin–orbit coupling, but for the values that name the coupling", "program": "dft"}, "notes": ["HSE06's band edges were sought on its k-mesh, at points where the ground state's bands lie at or near their edges, and where its own levels pointed to a narrower gap. So a place that symmetry doesn't fix is usually taken from those bands, and is only rough.", "Coordinates of k are in the reciprocal axes of the conventional cell."], "values": {"band_gap_eV": 6.16, "gap_type": "indirect", "valence_top_at": "near k = (0.33, 0, −0.33)", "conduction_bottom_at": "Γ", "least_direct_gap_eV": 6.19, "least_direct_gap_at": "Γ", "band_gap_with_spin_orbit_eV": 6.16}, "structure": {"cell": {"a": 5.273, "b": 5.561, "c": 7.541, "beta": 109.46}, "sites": [["Rb", "2e", 0.1932, 0.25, 0.4375], ["Sc", "2e", 0.2965, 0.25, 0.968], ["Si", "2e", 0.7499, 0.25, 0.8518], ["O", "2e", 0.9336, 0.25, 0.7179], ["O", "2e", 0.9702, 0.25, 0.0613], ["O", "4f", 0.4614, 0.5253, 0.1666]], "relaxed_in": "r²SCAN", "starting_structure": "a calculated one from the Alexandria database"}, "ground_state": {"method": "r²SCAN", "program": "dft", "energy_above_hull_meV_per_atom": 69, "band_gap_eV": 5.03, "magnetic_order": "none"}, "notes_on_the_results": {"notes": ["Spin–orbit coupling doesn't change the gap in r²SCAN on this structure, and so is taken not to change HSE06's."], "on_the_method": {"known_error": "In our tests on 19 crystals other than halides to which it gave over 6 eV, HSE06 missed the measured gap, mostly an edge of absorption, by 0.65 eV on average, and was usually too narrow."}}, "run_times": {"this_property": ["HSE06 single point with band energies (14 atoms, 24 k-points, bands at 6 k-points): 17 s on 16 vCPUs (Intel Xeon).", "r²SCAN+SOC single point with band energies (14 atoms, 54 k-points, with a search for the band edges over many further k-points): 14 s on 16 vCPUs (Intel Xeon).", "Together these used 8.3 vCPU-minutes.", "Of these, the runs added for a study of the band edges with spin–orbit coupling (methods run: r²SCAN+SOC) used 3.7 vCPU-minutes.", "A calculation may also rest on runs that weren't added for it."]}}